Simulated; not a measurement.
{"formula": "FeRhIr2", "space_group": "Pmm2", "property": "Bader charges", "method": {"name": "r²SCAN, with Bader's analysis of the density", "program": "our DFT code", "known_error": "In our tests on over 100 crystals, our DFT code's and VASP's mean charges of an element differed by 0.01 e in the median, and by about 0.3 e at most, in perchlorates, where our DFT code's match a calculation with all the electrons."}, "notes": ["Sites are numbered by element in the order of the structure's list, and are given only where an element's atoms differ by 0.05 e or more.", "A Bader charge is not an oxidation state: in a salt it's usually smaller, and in an alloy it also counts how the atoms share the space.", "Our own script averages the atoms' charges, and gives any maximum of the density on a bond between two like atoms of a non-metal or metalloid to those atoms.", "Electrons between the atoms, as in an electride, count as an atom's unless the density has a maximum there.", "The values leave out spin–orbit coupling.", "The remaining notes are on the crystal's structure and ground state.", "r²SCAN puts the magnetic metals Cr, Fe and Co too low in energy beside many of their compounds, so one that has been made can seem unstable, most of all where that element is among its competing phases.", "r²SCAN can give a metal moments that are too large, or that the real one lacks, and can choose the wrong order."], "values": {"mean_charges_e": {"Fe": 0.73, "Rh": -0.18, "Ir": -0.27}, "charges_of_unlike_sites_e": {"Ir1": -0.18, "Ir2": -0.37}, "mean_basin_volumes_Å3": {"Fe": 9.8, "Rh": 14.1, "Ir": 15.4}}, "structure": {"cell": {"a": 2.716, "b": 3.761, "c": 5.352}, "sites": [["Fe", "1a", 0, 0, 0], ["Rh", "1d", 0.5, 0.5, 0.244], ["Ir", "1a", 0, 0, 0.5007], ["Ir", "1d", 0.5, 0.5, 0.7509]], "relaxed_in": "r²SCAN", "starting_structure": "a calculated one from the Alexandria database"}, "ground_state": {"method": "r²SCAN", "program": "our DFT code", "energy_above_hull_meV_per_atom": 53, "magnetic_order": "antiferromagnetic"}, "run_times": {"this_property": ["Our DFT code, r²SCAN single point with Bader charges (8 atoms, 792 k-points, spin-polarised): 63 s on 16 vCPUs (Intel Xeon)."]}}